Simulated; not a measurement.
{"formula": "ZnInAsTe", "space_group": "R3m", "property": "lattice thermal conductivity", "of": {"temperature_K": 300}, "method": {"name": "the phonons' Boltzmann equation with three-phonon, four-phonon and isotope scattering, and wave-like tunnelling between branches, on forces from r²SCAN+rVV10", "program": "The DFT code, phono3py 4.13 and FourPhonon 1.3, with our own scripts for the force constants", "known_error": "In our test of r²SCAN near 300 K on 44 crystals that are bonded in three dimensions, it lay typically 13% above single crystals' measured values and 50% above polycrystals', and one in ten was off by a factor of 2."}, "notes": ["The crystal is taken as perfectly ordered, and any mixing of its elements on one kind of site, as in a solid solution, would usually lower the conductivity, and greatly if their masses differ widely.", "The conductivity is a mean over directions, for the perfect lattice as it is at 0 K, whether or not that survives to this temperature.", "The force constants were fitted to the forces in 150 randomly displaced supercells, with Born charges found by perturbation theory with r²SCAN.", "The strongest bonds set the cubic forces' share, which says little of a loosely held atom.", "The carriers' medians are weighted by the heat that each mode carries, and that of the free path needn't be the product of the other two. These medians follow whichever modes still carry the heat, so more scattering can raise them.", "Branches are counted from the lowest at each wavevector.", "The phonons' mesh has 3,249 wavevectors, and a listed mode's share of the heat is that of all its equivalent wavevectors together. The modes nearest Γ also stand for the longer waves that the mesh misses, so their shares, and those of the lowest frequencies, depend on the mesh.", "Tunnelling between branches is in the conductivity, and is left out of the shares of the heat and of the medians.", "The grains' walls are taken to scatter every phonon. The values by axis within one grain have the bulk crystal's tunnelling.", "Wavevectors q are in the reciprocal axes of the conventional cell.", "The values leave out spin–orbit coupling.", "The remaining notes are on the crystal's structure and ground state.", "Without spin–orbit coupling, a narrow gap in r²SCAN+rVV10 of a compound of Sb, Te, Hg or Tl can be too wide as well as too narrow.", "With spin–orbit coupling a gap in r²SCAN+rVV10 is usually too narrow, so it needn't be nearer the real one than the gap without."], "structure": {"cell": {"a": 4.303, "c": 21.095}, "sites": [["Zn", "3a", 0, 0, 0], ["In", "3a", 0, 0, 0.4875], ["As", "3a", 0, 0, 0.1149], ["Te", "3a", 0, 0, 0.6227]], "relaxed_in": "r²SCAN+rVV10", "starting_structure": "a calculated one, made by putting other elements into a structure from the Materials Project or the Crystallography Open Database and relaxing it with the learned potential PET-OMat"}, "values": {"conductivity_W_per_m_K": 12, "conductivity_by_axis_W_per_m_K": {"a": 13, "b": 13, "c": 11}, "isotopically_pure_conductivity_W_per_m_K": 13, "conductivity_in_100_nm_grains_W_per_m_K": 5.2, "conductivity_by_axis_within_one_100_nm_grain_W_per_m_K": {"a": 5.6, "b": 5.6, "c": 4.3}, "frequency_below_which_heat_is_carried_in_100_nm_grains_cm-1": {"50%": 50, "90%": 106}, "percent_of_heat_by_the_lowest_three_branches_in_100_nm_grains": 61, "lattice_thermal_diffusivity_mm2_per_s": 8.8, "isochoric_heat_capacity_MJ_per_m3_K": 1.41, "heat_carriers": {"median_free_path_nm": 200, "median_speed_km_per_s": 2.0, "median_lifetime_ps": 100, "percent_of_heat_capacity_that_carries_half_the_heat": 1.1}, "frequency_below_which_heat_is_carried_cm-1": {"50%": 33, "90%": 78}, "percent_of_heat_by_frequency_cm-1": {"0 to 20": 20, "20 to 30": 24, "30 to 40": 18, "40 to 50": 12, "50 to 60": 7, "60 to 70": 5, "70 to 80": 4, "80 to 90": 4, "90 to 100": 1, "over 100": 5}, "percent_of_heat_by_branch": {"1": 29, "2": 29, "3": 21, "4": 5, "5": 13, "6": 2, "7 to 12": 1}, "modes_that_carry_the_most_heat": [{"branch": 3, "at": "q = (1/19, 0, 0)", "equivalent_wavevectors": 6, "frequency_cm-1": 20, "speed_km_per_s": 4.2, "lifetime_ps": 360, "percent_of_heat": 5.9}, {"branch": 2, "at": "q = (1/19, 0, 0)", "equivalent_wavevectors": 6, "frequency_cm-1": 10, "speed_km_per_s": 2.2, "lifetime_ps": 640, "percent_of_heat": 3.0}, {"branch": 3, "at": "q = (1/19, 0, 1/3)", "equivalent_wavevectors": 6, "frequency_cm-1": 27, "speed_km_per_s": 3.7, "lifetime_ps": 230, "percent_of_heat": 2.9}, {"branch": 3, "at": "q = (0, 1/19, 1/3)", "equivalent_wavevectors": 6, "frequency_cm-1": 28, "speed_km_per_s": 3.9, "lifetime_ps": 190, "percent_of_heat": 2.5}, {"branch": 3, "at": "q = (1/19, 1/19, 0)", "equivalent_wavevectors": 6, "frequency_cm-1": 33, "speed_km_per_s": 3.8, "lifetime_ps": 170, "percent_of_heat": 1.8}, {"branch": 1, "at": "q = (1/19, 1/19, 1/3)", "equivalent_wavevectors": 12, "frequency_cm-1": 20, "speed_km_per_s": 2.2, "lifetime_ps": 230, "percent_of_heat": 1.6}, {"branch": 2, "at": "q = (1/19, 0, 1/3)", "equivalent_wavevectors": 6, "frequency_cm-1": 16, "speed_km_per_s": 2.2, "lifetime_ps": 370, "percent_of_heat": 1.6}, {"branch": 1, "at": "q = (1/19, 0, 1/3)", "equivalent_wavevectors": 6, "frequency_cm-1": 16, "speed_km_per_s": 2.3, "lifetime_ps": 340, "percent_of_heat": 1.6}], "heat_capacity_weighted_anharmonic_linewidth_percent_of_frequency": 1.6, "cubic_forces_at_classical_thermal_displacements_percent_of_harmonic": 20, "four_phonon_percent_of_heat_carrying_phonons_scattering": 15, "tunnelling_percent_of_conductivity": 1}, "ground_state": {"method": "r²SCAN+rVV10", "program": "dft", "energy_above_hull_meV_per_atom": 10, "magnetic_order": "none"}, "notes_on_the_results": {"notes": ["The conductivity would be 19% higher without four-phonon scattering, and 1% lower in the relaxation-time approximation.", "Our own correction for the longest sound waves, which phono3py's mesh samples poorly, gives 10% of the conductivity.", "By the fitted force constants, the lowest optical mode at Γ is 41 cm⁻¹, moving the atoms mostly perpendicular to c, with 33% of its kinetic energy on In, 31% on Te, 18% on Zn and 18% on As; and the lowest mode of the waves that double the cell, at q = (0, 0, 3/2), is 30 cm⁻¹, moving the atoms mostly perpendicular to c, with 32% of its kinetic energy on In, 29% on Te, 20% on As and 18% on Zn. Under 40 cm⁻¹ the fit can be off by tens of cm⁻¹, and can hide a weak instability.", "A separate calculation of its harmonic spectrum, by frozen waves, found no imaginary mode at its own wavevectors."]}, "run_times": {"this_property": ["Drawing of randomly displaced supercells: 1 s on 4 vCPUs (Intel Xeon).", "r²SCAN+rVV10 single point, 132 runs: from 8 s (16 atoms, 2×2×2 k-mesh) to 2.7 min (28 atoms, 16 k-points) on 4 vCPUs, summing to 66 min.", "r²SCAN+rVV10 single point, 22 runs: from 6 s (24 atoms, 12 k-points) to 30 s (32 atoms, 2×2×2 k-mesh) on 16 vCPUs, summing to 3.7 min.", "r²SCAN DFPT permittivity and Born charges with their ground state (4 atoms, 392 k-points, further k-points of its own for the field's response): 95 s on 4 vCPUs (AMD EPYC 9R45).", "phono3py and FourPhonon, phonon Boltzmann transport with three-phonon scattering and randomly sampled four-phonon processes, after a fit of force constants to given forces (4 atoms, 3,249 three-phonon q-points): 2.9 min on 16 vCPUs (AMD EPYC).", "Together these used 6.3 vCPU-hours."]}}